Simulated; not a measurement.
{"material": "amorphous Sn₇₇Si₂₃ oxide", "family": "amorphous oxide semiconductors", "design": {"base": "Sn", "second": "Si", "second_percent": 23, "third": null, "third_percent": 0, "fourth": null, "fourth_percent": 0}, "nominal_atomic_percent": {"O": 66.67, "Si": 7.67, "Sn": 25.67}, "method": "One cell of this glass, which learned potentials quenched from the melt and DFT then relaxed. One cell's values scatter about the glass's. Springs kept the hot anions from pairing. So fast a quench leaves more disorder than a real glass has, and the composition may really crystallise or unmix. VASP then calculated the cells in r²SCAN+rVV10 at one k-point, without spin. A cell counts as relaxed if no force is over 0.15 eV/Å. A learned potential proposes how the ions follow a strain or a field, and directions in which it slides are pinned. That can leave one cell's modulus a fifth too high. The moduli are Voigt's averages, an upper bound. Neighbours are counted within 1.32 times the cation's usual distance to its three nearest anions, and their means are over the cations. The mean bond length averages each kind of bond's median. The formation energy is from the elements' crystals and molecules, whose runs had their own cutoff and k-meshes, with no correction. The electrons' responses are plain r²SCAN's. The spectrum is of independent electrons on a finer mesh, with the empty bands raised by HSE06's shift. Tauc's line is fitted where α is 30,000 to 200,000 per cm, and no gap is given where it ends well below the cells' lowest transitions. The index is at 633 nm, from ε∞ in a finite field, with that spectrum's dispersion.", "check_against_measurements": {"summary": "Against measurements on dense films and bulk glasses of oxides and oxynitrides, this method's mean error, and its root-mean-square error in a change, were: density 1% low and 5% (45 cases); Young's modulus 18% low and 21% (29 cases); index 1% high and 3% (34 cases); dielectric constant κ 3% low and 37% (76 cases); Tauc gap 13% low and 23% (31 cases, and 1 with no value). Over amorphous materials of all sorts, they were 1% high and 2% for 50 bond lengths, and 1% high and 13% for 53 coordination numbers. No formation energy or thermal conductivity was compared.", "properties": {"density": {"bar": "met", "least_change_taken_as_resolved": "12%"}, "Young's modulus": {"bar": "missed, with an error in a change of 21% (23% among films), against a bar of 11% and 64% for predicting no change", "least_change_taken_as_resolved": "26%"}, "refractive index": {"bar": "missed, with an error in a change of 4.1% among films, against a bar of 3.5% and 19% for predicting no change", "least_change_taken_as_resolved": "7%"}, "dielectric constant κ": {"bar": "missed, with an error in a change of 37% (45% among films), against a bar of 15% and 90% for predicting no change", "least_change_taken_as_resolved": "57%"}, "mean bond length": {"bar": "missed, with an error in a change of 2.7% among films, against a bar of 2% and 22% for predicting no change", "least_change_taken_as_resolved": "4%"}, "mean coordination number": {"bar": "missed, with an error in a change of 13% (15% among films), against a bar of 10% and 69% for predicting no change", "least_change_taken_as_resolved": "17%"}}}, "atoms_in_the_cell": {"O": 68, "Si": 8, "Sn": 26}, "density_g_per_cm3": 5.452, "youngs_modulus_gpa": 102.668, "mean_coordination": 5.412, "mean_bond_length_angstrom": 1.984, "formation_energy_ev_per_atom": -1.938, "bulk_modulus_gpa": 81.778, "shear_modulus_gpa": 39.77, "failures": [], "structure_from_the_learned_potential": {"cubic_cell_side_angstrom": 11.052, "positions_angstrom": {"O": [[10.664, 7.02, 9.016], [3.576, 5.941, 2.959], [9.07, 2.711, 5.392], [9.346, 5.331, 0.301], [5.392, 4.248, 2.071], [3.846, 3.097, 3.885], [0.144, 2.1, 1.359], [6.877, 4.657, 10.384], [10.165, 8.77, 4.308], [2.753, 7.072, 9.727], [5.088, 6.172, 8.659], [5.168, 8.51, 2.607], [6.486, 9.743, 5.597], [8.245, 1.125, 1.555], [8.91, 3.015, 10.701], [10.548, 7.224, 2.007], [9.155, 8.596, 10.945], [9.363, 5.728, 4.083], [6.915, 4.96, 3.909], [5.589, 1.967, 0.303], [4.207, 10.55, 8.493], [10.417, 9.583, 8.455], [10.807, 6.569, 6.506], [5.869, 7.751, 10.513], [4.786, 6.217, 5.5], [2.148, 6.655, 7.106], [9.168, 0.593, 9.992], [7.721, 9.965, 8.471], [3.409, 0.792, 1.262], [0.804, 8.694, 0.175], [2.362, 1.596, 7.225], [5.69, 8.424, 7.682], [10.815, 1.425, 7.468], [7.991, 5.288, 6.3], [1.943, 9.155, 9.13], [9.091, 10.608, 6.331], [0.916, 5.488, 11.016], [1.292, 5.091, 4.983], [1.403, 7.583, 3.704], [8.851, 8.22, 6.795], [5.674, 1.279, 3.175], [9.024, 0.241, 3.977], [2.979, 1.549, 9.77], [10.262, 10.457, 1.677], [2.083, 9.852, 2.973], [6.121, 0.853, 9.262], [7.346, 7.44, 4.757], [0.747, 0.562, 4.606], [3.619, 8.708, 4.903], [0.793, 4.269, 7.401], [3.206, 4.463, 8.896], [1.531, 9.788, 6.746], [5.631, 3.504, 5.725], [7.23, 6.865, 1.616], [0.88, 0.252, 10.144], [6.302, 10.442, 0.322], [7.882, 9.618, 2.604], [4.162, 5.482, 0.008], [9.24, 4.679, 8.796], [0.756, 4.685, 2.346], [0.479, 2.948, 9.852], [7.964, 2.512, 8.237], [3.895, 0.23, 5.606], [2.649, 7.466, 1.117], [2.814, 3.341, 1.056], [3.531, 9.57, 11.04], [6.418, 1.209, 6.37], [7.651, 6.881, 8.859]], "Si": [[3.751, 5.827, 9.47], [7.919, 5.876, 4.71], [6.133, 7.395, 8.93], [8.829, 10.987, 2.406], [2.457, 8.424, 10.679], [1.1, 5.554, 6.497], [8.438, 4.526, 10.191], [9.016, 9.606, 7.624]], "Sn": [[5.004, 1.687, 4.962], [1.973, 3.08, 8.422], [5.411, 8.035, 5.627], [6.585, 8.708, 1.228], [6.062, 10.686, 7.602], [0.148, 6.037, 3.671], [4.935, 4.817, 4.119], [9.802, 2.241, 8.906], [10.482, 7.058, 0.002], [7.462, 3.104, 6.444], [7.374, 1.145, 10.838], [2.289, 10.397, 4.956], [8.335, 9.314, 4.764], [4.554, 0.209, 10.531], [1.789, 1.589, 0.4], [10.183, 1.104, 5.555], [0.232, 8.987, 2.696], [2.513, 5.342, 1.316], [10.843, 3.907, 0.69], [9.136, 6.373, 7.669], [3.308, 8.036, 2.98], [0.921, 8.073, 7.79], [6.001, 5.625, 0.787], [2.227, 11.014, 8.348], [10.379, 10.106, 10.518], [4.536, 2.397, 1.963]]}}, "structure_relaxed_by_dft": {"cubic_cell_side_angstrom": 11.024, "positions_angstrom": {"O": [[10.566, 6.993, 9.034], [3.441, 5.886, 3.012], [9.117, 2.719, 5.352], [9.332, 5.214, 0.332], [5.3, 4.31, 2.091], [3.773, 3.074, 3.891], [0.107, 2.079, 1.387], [6.744, 4.825, 10.542], [10.2, 8.744, 4.314], [2.668, 7.055, 9.71], [5.005, 6.178, 8.635], [5.27, 7.76, 2.072], [6.53, 9.728, 5.567], [8.247, 1.147, 1.572], [8.628, 2.957, 10.642], [10.547, 7.218, 2.024], [9.016, 8.635, 10.969], [9.384, 5.687, 4.063], [6.877, 5.005, 3.846], [5.536, 1.971, 0.32], [4.213, 10.505, 8.478], [10.391, 9.542, 8.464], [10.777, 6.553, 6.519], [5.888, 7.845, 10.412], [4.773, 6.211, 5.49], [2.142, 6.646, 7.114], [9.123, 0.605, 9.954], [7.696, 9.923, 8.454], [3.393, 0.785, 1.315], [0.705, 8.661, 0.119], [2.389, 1.639, 7.218], [5.663, 8.403, 7.622], [10.813, 1.461, 7.494], [7.978, 5.255, 6.243], [1.938, 9.159, 9.104], [9.119, 10.594, 6.339], [0.889, 5.473, 10.999], [1.304, 5.052, 5.016], [1.463, 7.605, 3.752], [8.845, 8.191, 6.772], [5.638, 1.292, 3.168], [9.069, 0.254, 3.992], [2.956, 1.52, 9.768], [10.265, 10.437, 1.677], [2.143, 9.826, 2.898], [6.102, 0.857, 9.258], [7.371, 7.429, 4.712], [0.803, 0.539, 4.607], [3.87, 8.77, 4.65], [0.739, 4.278, 7.455], [3.146, 4.432, 8.964], [1.577, 9.705, 6.693], [5.623, 3.5, 5.658], [7.592, 6.83, 1.397], [0.873, 0.25, 10.153], [6.334, 10.438, 0.376], [7.902, 9.615, 2.614], [4.127, 5.556, 0.059], [9.081, 4.634, 8.832], [0.755, 4.681, 2.381], [0.386, 2.951, 9.869], [7.91, 2.439, 8.106], [3.851, 0.215, 5.64], [2.508, 7.464, 1.123], [2.759, 3.323, 1.025], [3.474, 9.551, 0.029], [6.381, 1.2, 6.311], [7.595, 6.846, 8.782]], "Si": [[3.702, 5.819, 9.492], [7.929, 5.86, 4.656], [6.086, 7.37, 8.872], [8.843, 10.994, 2.424], [2.394, 8.415, 10.651], [1.099, 5.533, 6.523], [8.258, 4.524, 10.251], [8.998, 9.574, 7.612]], "Sn": [[4.936, 1.672, 4.946], [1.906, 3.061, 8.462], [5.498, 7.99, 5.62], [6.984, 8.66, 0.97], [6.06, 10.69, 7.593], [0.204, 6.053, 3.712], [4.887, 4.799, 4.114], [9.702, 2.287, 8.881], [10.369, 7.013, 0.04], [7.457, 3.081, 6.334], [7.345, 1.217, 10.839], [2.317, 10.298, 4.897], [8.373, 9.306, 4.76], [4.558, 0.184, 10.547], [1.769, 1.539, 0.44], [10.226, 1.108, 5.569], [0.283, 8.968, 2.686], [2.481, 5.322, 1.307], [10.843, 3.894, 0.728], [9.097, 6.314, 7.655], [3.397, 7.961, 2.865], [0.901, 8.047, 7.808], [5.906, 5.89, 1.012], [2.256, 10.996, 8.3], [10.323, 10.122, 10.507], [4.497, 2.432, 1.96]]}}, "run_times": ["melt and quench on the learned potential PET-MAD-S 1.6 (with VASP's single points, to correct its pressure), 6 runs (99 to 102 atoms): 2,900 to 6,430 s each on 16 vCPUs (AMD EPYC, Intel Xeon).", "r²SCAN+rVV10 relaxation in VASP, 6 runs (99 to 102 atoms): 371 to 914 s each on 16 vCPUs (AMD EPYC, Intel Xeon).", "r²SCAN response to a field in VASP, 4 runs (99 to 102 atoms): 2,129 to 4,061 s each on 16 vCPUs (AMD EPYC, Intel Xeon).", "r²SCAN+rVV10 force constants in VASP, 3 runs (99 to 102 atoms): 898 to 1,051 s each on 16 vCPUs (AMD EPYC).", "r²SCAN+rVV10 elastic constants in VASP, 6 runs (99 to 102 atoms): 1,215 to 2,809 s each on 16 vCPUs (AMD EPYC, Intel Xeon).", "HSE06 levels in VASP, 4 runs (99 to 102 atoms): 283 to 431 s each on 16 vCPUs (AMD EPYC, Intel Xeon).", "r²SCAN optical spectrum in VASP, 4 runs (99 to 102 atoms): 991 to 2,053 s each on 16 vCPUs (AMD EPYC, Intel Xeon).", "a step, with no result: 12,313 s on 16 vCPUs (AMD EPYC)."]}